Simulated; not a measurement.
{"formula": "Fe3Ni12Ge", "space_group": "P4/mmm", "property": "magnetocrystalline anisotropy and orbital moments", "method": {"name": "r²SCAN with spin–orbit coupling, in the projected form, by second variation, summed by tetrahedra", "program": "dft", "known_error": "On 20 ferromagnetic metals in our tests, given their measured structures and orders, it had the measured easy direction for 16 and the anisotropy constant within a factor of two for 10, but another order can reverse its sign. r²SCAN has no unique form for spins that can tilt. On 60 random magnets with small cells, in the DFT code but with smearing, older PAW data and coarser k-meshes, the spin–orbit part in its multicollinear form, which we trust less, differed from the projected form's by a median of 21%, and had the other sign for 6. In the projected form, second variation came within 10% of self-consistent runs for 56 of the 58 of those that had both."}, "notes": ["These values belong to the calculated collinear order, which may well not be the real one, and another order would have others.", "The anisotropy is for 0 K, and includes the dipolar energy. We haven't tested the orbital moments against measurements.", "An element's sites are numbered as they come in the structure.", "The remaining notes are on the crystal's structure and ground state.", "r²SCAN puts the magnetic metals Cr, Fe and Co too low in energy beside many of their compounds, so one that has been made can seem unstable, most of all where that element is among its competing phases.", "r²SCAN can give a metal moments that are too large, or that the real one lacks, and can choose the wrong order."], "caution": "Some of these results are doubtful; see the notes after them.", "structure": {"cell": {"a": 3.521, "c": 14.084}, "sites": [["Fe", "1a", 0, 0, 0], ["Fe", "2g", 0, 0, 0.2488], ["Ni", "1c", 0.5, 0.5, 0], ["Ni", "1d", 0.5, 0.5, 0.5], ["Ni", "2h", 0.5, 0.5, 0.2493], ["Ni", "4i", 0, 0.5, 0.1244], ["Ni", "4i", 0, 0.5, 0.3727], ["Ge", "1b", 0, 0, 0.5]], "relaxed_in": "r²SCAN", "starting_structure": "a calculated one from the Alexandria database"}, "values": {"anisotropy_constant_MJ_per_m3": -0.092, "anisotropy_energy_meV_per_magnetic_atom": -0.0072, "easy_plane_at_right_angles_to": "c", "direction_is_clear_of_the_k_point_error": true, "field_that_turns_it_out_of_the_plane_T": 0.2, "spin_magnetisation_T": 1.14, "orbital_moments_μB": {"spins along c": {"Fe1": 0.052, "Fe2": 0.052, "Ni1": 0.044, "Ni2": 0.012, "Ni3": 0.044, "Ni4": 0.045, "Ni5": 0.034}, "spins along a": {"Fe1": 0.052, "Fe2": 0.051, "Ni1": 0.043, "Ni2": 0.022, "Ni3": 0.043, "Ni4": 0.045, "Ni5": 0.032}}}, "ground_state": {"method": "r²SCAN", "program": "dft", "energy_above_hull_meV_per_atom": 8, "magnetic_order": "ferromagnetic", "kind_of_order_is_decided_in_this_method": false}, "notes_on_the_results": {"notes": ["Spin–orbit coupling is added to the collinear state by second variation. In r²SCAN the spin moments within atomic spheres are Fe1 3.21, Fe2 3.22, Ni1 0.80, Ni2 0.38, Ni3 0.80, Ni4 0.83, Ni5 0.60 μB. The magnetic atoms are taken to be those of Fe1, Fe2, Ni1, Ni3, Ni4 and Ni5.", "The spins lie in the plane at right angles to c. Along c they cost 0.0072 meV per magnetic atom more, so K = −0.092 MJ/m³, to within about 0.021 from the k-points and how they are summed.", "In meV per magnetic atom, the energy along a less that along c is made of +0.0008 from spin–orbit coupling in second variation with smearing, −0.0009 from removing the smearing and −0.0071 from the dipolar fields between the atoms (without a sample's shape). Half the change in each element's spin–orbit energy is Fe +0.0037, Ni −0.0034, Ge +0.0004. That splits what two elements cause together equally between them, and would add up to the first part if second order were exact. The shares leave out what removing the smearing adds, so they are at best a rough guide to which element causes the anisotropy.", "Orbital moments are means over a site's atoms, projected on orthogonalised (Löwdin) atomic orbitals, in second variation, and positive where parallel to the atom's spin.", "As a magnet it has no easy axis, and so no magnetic hardness.", "The elements' parts nearly cancel, so second variation may be far off a self-consistent result.", "The dipolar part is summed over the spin density of the run without spin–orbit coupling. It leaves out each atom's field on itself, taking an atom to be all the points that lie nearest to it. With touching spheres as the atoms, it would be −0.0070 meV per magnetic atom, in place of −0.0071.", "In its projected form, r²SCAN sees the spin density only along the direction that is being tested, so a tilt of the spins away from that direction has no exchange field.", "The finest k-mesh has 2,904 points. The directions' energies are summed on it by tetrahedra, which have no smearing but converge more slowly with the k-mesh. The density, the spin and orbital moments and the elements' shares have a Gaussian smearing of 0.1 eV. The PAW data and the cutoff, of 561 eV, are the defaults of the DFT code.", "The remaining notes are on the crystal's structure and ground state.", "The magnetic order is undecided, since the lowest states are too close to rank with confidence."]}, "run_times": {"this_property": ["r²SCAN single point (16 atoms, 363 k-points, spin-polarised): 35 s on 8 vCPUs (Intel Xeon).", "NumPy and SciPy, dipolar sum over the spin density: 7 s on 8 vCPUs (Intel Xeon).", "r²SCAN single point with force-theorem magnetic anisotropy, continued from the converged state (16 atoms, 363 k-points, 2,904-point k-mesh for the non-self-consistent bands, spin-polarised): 7.0 min on 8 vCPUs (Intel Xeon).", "Together these used 61 vCPU-minutes."]}}